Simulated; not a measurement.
{"formula": "HoVO4", "space_group": "I4_1/amd", "property": "relaxed structure and ground state", "method": {"name": "vdW-DF2", "program": "VASP 6.6.1", "in_general": "The crystal is relaxed with density functional theory in VASP, a plane-wave PAW code, using vdW-DF2, a nonlocal van der Waals functional, with spin. DFT starts from a learned potential's guess (PET-MAD or PET-OMat) where that lies near the starting structure, and from the starting structure too where the guess goes far. A few collinear magnetic orders are tried wherever a moment survives, and the relaxation keeps the starting symmetry unless such an order lowers it. All this is at 0 K, for perfectly ordered crystals, without zero-point energy, spin–orbit coupling or a Hubbard U. VASP gives the energies, forces and stresses, and our own optimiser moves the atoms and the cell, with the stress corrected for the finite cutoff.", "caveats": ["Holding 4f in the core can leave false steps in formation energy against La and Lu, which keep it in the valence. We haven't measured them in vdW-DF2. A frozen 4f shell overstates the lanthanides' contraction. In our r²SCAN tests against measured cells, insulators' volumes were typically 2% too large with Pr or Nd and 1 to 2% too small with Dy to Tm, against 0.5% too large with Y, La or Lu.", "Our PAW files hold the 4f electrons of Ho in the core, as those of a trivalent ion, so its 4f moments and levels are left out unless a method treats that shell by name."]}, "notes": ["Ho is calculated as trivalent, with its 4f electrons held in the core, so their moment and levels are left out.", "Holding 4f in the core can leave false steps in formation energy against La and Lu, which keep it in the valence. We haven't measured them in vdW-DF2. A frozen 4f shell overstates the lanthanides' contraction. In our r²SCAN tests against measured cells, insulators' volumes were typically 2% too large with Pr or Nd and 1 to 2% too small with Dy to Tm, against 0.5% too large with Y, La or Lu."], "values": {"volume_Å3_per_atom": 14.05, "density_g_per_cm3": 5.51, "formation_energy_eV_per_atom": -3.388, "band_gap_eV": 2.72, "least_direct_gap_eV": 2.72, "magnetic_order_without_4f_moments": "none"}, "structure": {"origin_choice": 2, "cell": {"a": 7.244, "c": 6.424}, "sites": [["Ho", "4a", 0, 0.75, 0.125], ["V", "4b", 0, 0.25, 0.375], ["O", "16h", 0, 0.0652, 0.2016]], "relaxed_in": "vdW-DF2", "starting_structure": "a measured one from the Crystallography Open Database", "before_relaxation": {"space_group": "I4_1/amd", "origin_choice": 2, "cell": {"a": 7.121, "c": 6.293}, "sites": [["Ho", "4a", 0, 0.75, 0.125], ["V", "4b", 0, 0.25, 0.375], ["O", "16h", 0, 0.064, 0.203]]}}, "measured": ["Measured at an unlisted temperature: a = 7.121 Å and c = 6.293 Å (Fuess and Kallel, Journal of Solid State Chemistry 5, 11, 1972; COD 1526061). The relaxed volume is 5.6% larger. In the measured cell, the relaxed fractional coordinates put every atom within 0.02 Å of its measured place."], "notes_on_the_results": {"notes": ["Relaxed HoVO₄: space group I4_1/amd, 12 atoms in the primitive cell, 14.05 Å³ per atom, 5.51 g/cm³", "Neighbours: Ho has 8 O (4 at 2.34 and 4 at 2.49 Å) [distorted HoO₈ triangular dodecahedron]. V has 4 O at 1.74 Å [VO₄ tetrahedron, angles 100 to 114°]. O has 1 V at 1.74 Å and 2 Ho at 2.34 and 2.49 Å. The shortest Ho–V distance is 3.21 Å, Ho–Ho 3.96 Å and V–V 3.96 Å.", "Formation energy: −3.388 eV per atom, from hcp Ho (space group P6_3/mmc), bcc V (space group Im-3m) and O₂ molecules.", "Magnetism: no moments survive from a start with parallel spins. Ho's 4f moment is left out, since its 4f electrons are held in the core.", "Band gap (vdW-DF2): 2.72 eV, direct, at Γ."]}, "run_times": {"this_calculation": ["VASP, vdW-DF2 single point, 2 runs (12 atoms): 36 s (3×3×3 k-mesh, spin-polarised, light settings) and 57 s (5×5×5 k-mesh) on 16 vCPUs (AMD EPYC).", "The learned potential PET-OMat, finite-difference Hessian to precondition DFT's relaxation (12 atoms): 14 s on 4 vCPUs (AMD EPYC).", "VASP, vdW-DF2 relaxation (12 atoms, 3×3×3 k-mesh, 4 steps): 87 s on 16 vCPUs (AMD EPYC).", "VASP, vdW-DF2 single point with band energies (12 atoms, 4×4×4 k-mesh, bands at 64 k-points): 97 s on 16 vCPUs (AMD EPYC).", "Together these used 75 vCPU-minutes."]}}